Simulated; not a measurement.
{"formula": "AgIn3Sb2Te2", "space_group": "P-4m2", "property": "infrared spectrum", "method": {"name": "r²SCAN+rVV10, from the harmonic vibrations at Γ and the Born charges, with the response to a field in r²SCAN", "program": "dft", "known_error": "In our tests of r²SCAN on 200 measured infrared and Raman lines of 41 crystals, half of the frequencies were within 1.6% and nine in ten within 7%, soft ones worst, but no intensity was compared with a measurement."}, "notes": ["By symmetry, the optical modes are 3A1, seen in Raman spectra alone; and 4B2 + 7E, seen in both Raman and infrared spectra.", "The lines are at their harmonic, transverse frequencies. Stability away from Γ wasn't calculated. Only some are described one by one, mostly the strongest. Intensities are areas, averaged over directions and for a mole of the formula as it's written. A relative one has the largest as 100, and is null where symmetry forbids the line. Brackets give the direction of the field that is absorbed. Only the main shares of the kinetic energy are given. A line with no motion named may still stretch bonds.", "The remaining notes are on the crystal's structure and ground state.", "r²SCAN+rVV10 puts Cu's and Ag's filled d levels too high, so such a compound's gap is typically 0.6 to 1.1 eV too narrow, and can close."], "caution": "Some of these results are doubtful; see the notes after them.", "structure": {"cell": {"a": 4.579, "c": 13.01}, "sites": [["Ag", "1a", 0, 0, 0], ["In", "1d", 0, 0, 0.5], ["In", "2f", 0.5, 0.5, 0.2485], ["Sb", "2g", 0, 0.5, 0.374], ["Te", "2g", 0, 0.5, 0.8799]], "relaxed_in": "r²SCAN+rVV10", "starting_structure": "a calculated one, made by putting other elements into a structure from the Materials Project or the Crystallography Open Database and relaxing it with the learned potential PET-OMat"}, "values": {"infrared_active_lines": 11, "strongest_line_cm-1": null}, "ground_state": {"method": "r²SCAN+rVV10", "program": "dft", "energy_above_hull_meV_per_atom": 12, "magnetic_order": "none"}, "notes_on_the_results": {"notes": ["In r²SCAN+rVV10 the gap is only 0.10 eV, which is too small for us to rely on the response to a field. So the spectrum's numbers are only as calculated, and none but the number of lines counts as a value.", "Of the other modes, the infrared spectrum allows those at 34, 40, 78 and 175 cm⁻¹, and forbids those at 76 and 140 cm⁻¹.", "The Born charges, as means over directions and each element's atoms, are 1.37 for Ag, 2.41 for In, −2.08 for Sb and −2.21 for Te.", "The highest longitudinal wave lies at 189 cm⁻¹.", "Spin–orbit coupling closes the gap in r²SCAN+rVV10, so these values, which leave it out, may be far off."]}, "run_times": {"this_property": ["r²SCAN+rVV10 finite-difference Γ-point phonons with their ground state (8 atoms, 128 k-points): 2.2 min on 16 vCPUs (AMD EPYC).", "r²SCAN DFPT permittivity and Born charges with their ground state (8 atoms, 128 k-points, 2,160-point k-mesh for the field's response in a reduced basis): 16 min on 32 vCPUs (AMD EPYC).", "r²SCAN DFPT permittivity and Born charges with their ground state (8 atoms, 588 k-points, 6,760-point k-mesh for the field's response in a reduced basis): 11 min on 16 vCPUs (Intel Xeon).", "Together these used 12 vCPU-hours."]}}